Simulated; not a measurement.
{"formula": "Sr2AgPtO6", "space_group": "P2_1/c", "property": "lattice thermal conductivity", "of": {"temperature_K": 600}, "method": {"name": "the phonons' Boltzmann equation with three-phonon, four-phonon and isotope scattering but none by electrons or spins, and wave-like tunnelling between branches, on forces from r²SCAN", "program": "The DFT code, phono3py 4.13 and FourPhonon 1.3, with our own scripts for the force constants", "known_error": "In our tests near 300 K, some in PBEsol, crystals that were too anharmonic for this method or had imaginary modes came out at 0.3 to 4 times the measured value."}, "notes": ["The crystal is taken as perfectly ordered, and any mixing of its elements on one kind of site, as in a solid solution, would usually lower the conductivity, and greatly if their masses differ widely.", "The supercells' electrons are smeared by 0.2 eV, which weakens any anomaly that comes from the Fermi surface.", "Wavevectors q are in the reciprocal axes of the conventional cell.", "The values leave out spin–orbit coupling.", "The remaining notes are on the crystal's structure and ground state.", "Without a U, r²SCAN can turn an insulating oxide or halide with moments into a metal.", "The magnetic orders were compared without spin–orbit coupling, which is strong on Pt, and can change which is lowest.", "r²SCAN can give a metal moments that are too large, or that the real one lacks, and can choose the wrong order."], "caution": "Some of these results are doubtful; see the notes after them.", "structure": {"cell": {"a": 5.681, "b": 5.89, "c": 9.822, "beta": 125.38}, "sites": [["Ag", "2a", 0, 0, 0], ["Sr", "4e", 0.2376, 0.0562, 0.7508], ["Pt", "2d", 0.5, 0, 0.5], ["O", "4e", 0.1758, 0.1866, 0.4562], ["O", "4e", 0.2689, 0.7206, 0.4512], ["O", "4e", 0.3544, 0.0289, 0.2644]], "relaxed_in": "r²SCAN", "starting_structure": "a calculated one from the Alexandria database"}, "values": {"conductivity_W_per_m_K": null}, "ground_state": {"method": "r²SCAN", "program": "dft", "energy_above_hull_meV_per_atom": 80, "magnetic_order": "ferromagnetic"}, "notes_on_the_results": {"notes": ["The conductivity isn't settled, since at 600 K the calculated widths of its phonons are on average 9.9% of their frequencies, and we trust this perturbation theory only up to 8%. The fitted force constants give no imaginary phonon.", "The solution itself came to 1.46 W/(m K), as a mean over directions. That and the figures below may be far off, and count as no values. In our tests, crystals that were too anharmonic mostly came out at 0.4 to 0.9 times their measured conductivities, but CuI at 4 times. The force constants were fitted to the forces in 70 randomly displaced supercells, without the long-range forces of Born charges, which need a gap.", "By direction, the solution came to 1.31 W/(m K) along a, 1.38 along b and 1.50 along c, and its principal values are 1.30, 1.38 and 1.71. The lowest lies 10° from a.", "The forces are those of the ferromagnetic state that was calculated, at 0 K. Heat that the spins carry is left out, and so is their scattering of phonons. That scattering would lower the lattice's part, above all where the spins are disordered. In r²SCAN the crystal has no gap, or one of under 0.1 eV. Heat that electrons carry, which is most of a good metal's, is left out, and so is their scattering of phonons. In our test, InAs, InSb and black phosphorus, whose calculated gaps are under 0.1 eV, came within 13% of their measured conductivities. Cu, TiC and θ-TaN came within 15% of the lattice's part in published calculations that have that scattering, but W was 4 times as high. Al was about 2 to 3.5 times as high as published even without it. TiN, HfN, TaC and NbC, which were checked for their high values, were 4 to 9 times as high as published lattice parts.", "The heat capacity is 2.95 MJ/(m³ K). In displacements as large as classical thermal motion's, the cubic forces are 28% of the harmonic ones. The strongest bonds set that figure, which says little of a loosely held atom. Over all the modes, most of which carry little heat, the phonons' widths are on average 9.9% of their frequencies. Four-phonon collisions make 16% of the scattering of those that carry the heat.", "Half of the heat is carried by phonons below 52 cm⁻¹, and nine tenths below 169, in a spectrum that reaches 577. Half is carried by free paths of over 6.5 nm, in modes that hold 0.76% of the heat capacity. Half is carried by phonons that are faster than 2.3 km/s, and half by those that live longer than 2.4 ps. These medians follow whichever modes still carry the heat, so more scattering can raise them.", "By frequency, in steps of 50 cm⁻¹ from zero, the shares of the heat are 44, 32, 13, 2, 0, 1, 0, 1, 1 and 3%, with 3% above 500. By branch, counted from the lowest at each wavevector, the first 6 carry 15, 22, 26, 5, 4 and 1%, and the other 54 together 26%.", "These are the 8 modes with the largest shares of the heat on this mesh of 315 wavevectors, each with its number of equivalent wavevectors, its frequency, speed and lifetime, and their joint share: branch 3 at q = (0, 1/7, 1/5), ×4, 58 cm⁻¹, 4.7 km/s, 5.2 ps, 3.8%; branch 3 at q = (1/9, 0, −1/45), ×2, 37 cm⁻¹, 4.9 km/s, 7.9 ps, 3.3%; branch 3 at q = (0, 0, 1/5), ×2, 41 cm⁻¹, 4.8 km/s, 7.5 ps, 3.3%; branch 3 at q = (1/9, 0, −2/9), ×2, 36 cm⁻¹, 4.5 km/s, 7.8 ps, 2.8%; branch 3 at q = (0, 1/7, 0), ×2, 36 cm⁻¹, 4.2 km/s, 7.2 ps, 2.7%; branch 2 at q = (0, 1/7, 0), ×2, 23 cm⁻¹, 2.8 km/s, 16 ps, 2.6%; branch 3 at q = (1/9, 1/7, −1/45), ×4, 51 cm⁻¹, 4.6 km/s, 3.7 ps, 2.5%; branch 3 at q = (1/9, 1/7, −2/9), ×4, 52 cm⁻¹, 4.5 km/s, 3.4 ps, 2.3%. The modes nearest Γ also stand for the longer waves that the mesh misses, so their shares, and those of the lowest frequencies, depend on the mesh. The four-phonon rates are sampled at random, so the lifetime and share of a mode that is scattered mostly that way can be far off.", "It would be 13% higher without four-phonon scattering, the same with one isotope of each element, and the same by relaxation times, which treat every collision as resisting the flow. Tunnelling between modes gives 35% of it, or 0.51 W/(m K), which is left out of the shares of the heat above. Our own correction for the longest sound waves, which phono3py's mesh samples poorly, gives 10% of the conductivity. In grains of 100 nm, whose walls scatter every phonon, it is 1.35 W/(m K), or 92% as much. That includes 0.51 W/(m K) of tunnelling, which was calculated again with the walls' scattering added to the modes' widths. Of the heat in those grains, tunnelling aside, half is carried below 58 cm⁻¹ and nine tenths below 245, and the lowest three branches carry 60%. With tunnelling, the conductivity within such a grain is 1.22 W/(m K) along a, 1.28 along b and 1.37 along c. Tunnelling isn't calculated again for the mean values without four-phonon scattering and with one isotope of each element, but is held at 0.51 W/(m K).", "By the fitted force constants, the lowest optical mode at Γ is 76 cm⁻¹, with 42% of its kinetic energy on Pt, 39% on Sr and 16% on O; and the lowest mode of the waves that double the cell, at q = (0, 0, 1/2), is 50 cm⁻¹, moving the atoms mostly along a, with 33% of its kinetic energy on Pt, 32% on Sr, 18% on Ag and 17% on O. A mode can be low because its atoms are heavy, so these shares needn't show which atom is held most loosely.", "At 600 K its phonons are strongly damped. Heat then also shifts their frequencies, which is left out, and can change the value by a third or more.", "A separate calculation of its harmonic spectrum, by frozen waves, found no imaginary mode at its own wavevectors."]}, "run_times": {"this_property": ["Drawing of randomly displaced supercells: 2 s on 4 vCPUs (AMD EPYC).", "r²SCAN single point, 74 runs (spin-polarised): from 30 s (60 atoms, 3×3×3 k-mesh) to 6.0 min (100 atoms, 36 k-points) on 16 vCPUs, summing to 3.2 h.", "phono3py and FourPhonon, phonon Boltzmann transport with three-phonon scattering and randomly sampled four-phonon processes, after a fit of force constants to given forces (20 atoms, 315 three-phonon q-points): 5.6 min on 16 vCPUs (Intel Xeon).", "Together these used 52 vCPU-hours."]}}